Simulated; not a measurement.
{"material": "amorphous SiO₂/largely crystalline HfO₂ with an oxide layer of 75% Al and 25% Nb", "family": "dipole layers between amorphous silica and largely crystalline hafnia", "design": {"dopant": "Nb", "codopant": "Al", "share": 75}, "added_cations_1e14_per_cm2": {"Al": 5.44, "Nb": 1.81}, "method": "Learned potentials made this structure. NEP89 quenched the two films, and PET-MAD relaxed them, and then, with every mass set to 25 u, melted the middle of the stack at 5000 K, held it at 3200 K for 4.5 ps, cooled it to 1400 K in 9 ps and then to 100 K, and relaxed it. r²SCAN at 500 eV (PAW, Γ point, dipole correction) then relaxed it for up to 12 steps, towards 0.12 eV/Å. Atoms tagged 0 stayed where the potentials put them, and those tagged 2 moved as one body. The undoped stacks' and crystalline oxides' values were calculated beforehand in the DFT code, with the same PAW files. A threshold shift is the vacuum step of a blank, which is the same stack with a layer of HfO₂, less this stack's.", "check_against_measurements": "This method missed its check: for six elements, differences between mean shifts were 0.32 V off, where 0.25 was allowed and predicting no change gives 0.44. That supports a large change's direction, and not its size. The other quantities are unchecked. Measured with Al alone, in other stacks: +40 mV for each 10¹⁴/cm² (Suarez-Segovia et al., IEEE Electron Device Letters), and +0.12 V for 0.56 nm of its oxide (Zheng et al., IEEE Transactions on Electron Devices, 2022). No measured shift was compared for Nb.", "limits": "There is no silicon channel, gate metal or fixed charge, and the layer was put at the interface by hand. The potentials have no explicit long-range electrostatics. PET-MAD's energies favour large dipoles more than r²SCAN's do, so it probably exaggerates differences between layers. The slab's free faces can set its gap. The melt's height is fixed by an assumed volume for each oxide, which the added thickness mostly repeats.", "note": "This is one small glass. Its step scatters from glass to glass by 0.6 to 1.2 V, depending on the layer, so only the mean of many is a prediction. A state's shares are as the DFT code divides it among the atoms, and another division would give other shares.", "zero_of_the_shifts": "The blank only adds HfO₂ to HfO₂, which should shift nothing, yet its vacuum step lies 0.26 ± 0.05 V from that of the stack with no layer, for an unknown cause. So the zero of these shifts is unsure by about that much, and those from the blank were mostly more negative than the measured ones.", "threshold_shift_of_all_cells_V": {"mean": 0.291, "standard_error": 0.074, "cells": 128, "mean_from_the_stack_with_no_layer": 0.556}, "r2SCAN": {"vacuum_step_hafnia_less_silica_eV": -2.049, "slab_gap_eV": 3.569, "highest_filled_state_shares": {"O": 0.93, "Si": 0.0, "Hf": 0.06, "Al": 0.01, "Nb": 0.0}, "lowest_empty_state_shares": {"O": 0.36, "Si": 0.0, "Hf": 0.05, "Al": 0.02, "Nb": 0.57}, "threshold_shift_V": 0.272, "largest_force_left_eV_per_angstrom": 0.15, "dopants": {"Al": {"effective_coordination_number": 4.23, "oxygen_bond_angstrom": 1.784, "share_of_its_oxygens_on_Si": 0.35, "share_of_its_oxygens_on_Hf": 0.4}, "Nb": {"effective_coordination_number": 4.34, "oxygen_bond_angstrom": 1.878, "share_of_its_oxygens_on_Si": 0.22, "share_of_its_oxygens_on_Hf": 0.33}}, "Si_O_Si_bridges": 41, "oxygens_on_one_Si": 14, "O_O_bonds": 0}, "structure_from_the_learned_potentials": {"cell_angstrom": [10.5, 10.5, 29.0], "elements": "O O Si O Si Si Si O O O O Si O O O O O O O Si O Si O Si O Si Si O O Si O Si O O O O O Si O O Si O Si Si O O Si O O O O Si Si O O O Si O Si O O O O O O O O Si O Si Si O O O O O Hf O O Hf Hf Hf O O Hf O O O O O Hf O O Hf Hf Hf Hf O O O O O Hf O Hf O O O Hf O O O O O O O Hf Hf Hf Hf Hf O Hf Hf O O O O O O Hf O O Hf O O O Hf O O Hf O O O O O O O Al O Nb O Al Al Al O O O Nb O Al O O O O Al", "tags": "1010111001001001011010101001001001000011101110100000010011100111011000101121211111112112222112121211112112212112222211111121211111112111122111111111111111111111111111", "positions_angstrom": [[3.661, 1.364, 9.996], [4.858, 1.587, 7.58], [5.026, 6.958, 9.435], [4.294, 5.002, 6.659], [0.825, 3.866, 11.083], [2.77, 1.92, 11.269], [2.088, 7.882, 13.85], [9.667, 4.363, 6.063], [8.791, 8.791, 8.206], [1.498, 2.527, 10.476], [9.619, 6.216, 7.726], [8.195, 3.984, 6.684], [4.225, 6.185, 10.601], [8.882, 0.385, 5.112], [7.023, 5.058, 6.328], [10.158, 4.15, 10.022], [2.601, 3.229, 5.847], [2.309, 0.808, 12.358], [8.03, 2.525, 10.669], [2.325, 1.642, 5.948], [8.646, 7.089, 15.086], [7.65, 1.052, 5.958], [1.842, 9.464, 13.935], [9.894, 7.629, 8.463], [5.838, 8.333, 12.713], [5.708, 5.776, 6.916], [1.197, 8.036, 6.187], [9.565, 6.121, 12.439], [0.794, 8.129, 7.784], [0.125, 5.529, 6.633], [5.801, 8.235, 10.059], [8.999, 10.402, 8.212], [2.305, 1.253, 7.551], [10.004, 2.005, 14.834], [0.942, 1.291, 5.205], [7.701, 0.554, 7.51], [5.988, 5.991, 8.503], [3.509, 1.893, 8.458], [7.01, 10.374, 11.167], [7.984, 7.897, 11.406], [3.052, 6.056, 11.698], [0.524, 9.231, 5.334], [6.636, 8.763, 11.35], [2.841, 0.246, 13.795], [0.231, 3.469, 12.506], [8.339, 3.732, 8.281], [9.071, 8.228, 16.12], [3.242, 3.494, 8.467], [4.696, 9.592, 7.024], [5.389, 7.23, 6.254], [7.774, 2.646, 5.905], [4.857, 0.524, 6.323], [4.173, 8.086, 6.931], [7.99, 5.321, 10.48], [3.883, 7.493, 8.425], [3.593, 0.827, 5.339], [8.573, 3.907, 9.876], [4.454, 0.101, 13.68], [8.885, 6.589, 11.087], [1.544, 5.079, 7.293], [6.196, 0.616, 5.424], [9.162, 0.682, 12.335], [1.816, 5.174, 11.198], [9.966, 7.21, 10.021], [0.556, 6.672, 5.566], [9.189, 0.404, 9.722], [2.583, 7.5, 12.318], [10.387, 0.167, 5.692], [2.803, 8.039, 6.071], [2.924, 4.26, 7.062], [8.281, 0.915, 10.949], [10.269, 0.291, 7.302], [5.141, 2.758, 20.677], [8.639, 1.022, 21.047], [6.238, 4.51, 22.064], [2.91, 2.826, 17.321], [1.963, 6.256, 23.041], [5.209, 6.238, 20.623], [1.044, 4.432, 17.674], [1.925, 6.08, 19.092], [6.838, 6.389, 17.563], [3.57, 0.91, 17.021], [7.18, 0.839, 14.268], [8.693, 8.053, 21.1], [9.648, 1.007, 22.819], [7.576, 2.736, 19.435], [7.806, 8.34, 17.235], [6.236, 1.009, 22.072], [8.434, 2.757, 23.166], [3.292, 8.008, 23.003], [7.126, 6.262, 21.446], [5.232, 2.966, 13.813], [10.198, 7.889, 17.203], [1.963, 9.753, 23.045], [4.206, 7.948, 21.127], [7.126, 2.758, 21.447], [1.942, 2.994, 19.14], [8.432, 6.251, 23.162], [7.755, 6.554, 19.408], [3.282, 4.546, 19.388], [5.585, 6.99, 15.952], [2.804, 6.154, 17.174], [9.65, 4.508, 22.806], [2.69, 0.949, 19.141], [6.669, 2.418, 17.548], [3.288, 1.005, 22.992], [0.211, 2.749, 22.103], [2.501, 9.542, 17.328], [7.126, 9.759, 21.45], [8.616, 4.485, 21.006], [2.744, 6.32, 21.171], [8.431, 9.753, 23.172], [0.21, 6.255, 22.106], [0.21, 9.753, 22.114], [6.235, 8.009, 22.073], [0.923, 4.502, 23.879], [4.236, 4.522, 21.198], [4.174, 1.028, 21.083], [6.184, 9.784, 18.178], [9.497, 4.167, 19.112], [5.143, 7.002, 13.968], [2.684, 1.079, 15.185], [9.648, 8.008, 22.815], [9.248, 8.164, 19.048], [3.29, 4.509, 22.991], [0.641, 7.682, 19.587], [10.329, 10.04, 18.91], [2.734, 9.704, 21.116], [5.294, 1.129, 18.467], [3.353, 3.108, 12.157], [3.873, 7.899, 17.004], [5.224, 9.742, 20.363], [0.922, 1.008, 23.888], [9.028, 1.055, 18.981], [0.675, 4.748, 20.014], [5.522, 7.788, 18.318], [9.048, 2.737, 17.536], [1.962, 2.754, 23.039], [0.922, 8.002, 23.886], [7.795, 9.711, 19.508], [1.793, 9.481, 19.202], [3.173, 7.897, 19.174], [0.028, 2.338, 19.416], [2.694, 2.684, 21.139], [3.874, 5.516, 13.042], [8.691, 5.243, 17.466], [6.483, 5.468, 14.017], [5.279, 1.898, 16.071], [5.478, 1.281, 14.397], [9.311, 9.612, 15.26], [5.908, 4.175, 15.17], [9.896, 4.64, 14.922], [0.41, 3.397, 14.175], [2.497, 4.413, 16.458], [3.53, 3.849, 13.717], [4.094, 4.59, 15.453], [7.64, 0.631, 17.443], [4.903, 9.74, 16.628], [8.966, 0.623, 14.198], [6.077, 4.491, 17.267], [9.011, 3.958, 16.257], [3.411, 7.69, 14.845], [1.999, 3.826, 14.729], [0.877, 7.01, 14.358], [7.513, 3.226, 15.626], [9.84, 6.245, 14.12]]}, "structure_after_r2SCAN": {"cell_angstrom": [10.5, 10.5, 29.0], "elements": "O O Si O Si Si Si O O O O Si O O O O O O O Si O Si O Si O Si Si O O Si O Si O O O O O Si O O Si O Si Si O O Si O O O O Si Si O O O Si O Si O O O O O O O O Si O Si Si O O O O O Hf O O Hf Hf Hf O O Hf O O O O O Hf O O Hf Hf Hf Hf O O O O O Hf O Hf O O O Hf O O O O O O O Hf Hf Hf Hf Hf O Hf Hf O O O O O O Hf O O Hf O O O Hf O O Hf O O O O O O O Al O Nb O Al Al Al O O O Nb O Al O O O O Al", "tags": "1010111001001001011010101001001001000011101110100000010011100111011000101121211111112112222112121211112112212112222211111121211111112111122111111111111111111111111111", "positions_angstrom": [[3.73, 1.347, 9.976], [4.858, 1.587, 7.58], [5.061, 6.993, 9.412], [4.294, 5.002, 6.659], [0.928, 3.864, 11.041], [2.87, 1.89, 11.261], [2.255, 7.867, 13.861], [9.667, 4.363, 6.063], [8.791, 8.791, 8.206], [1.583, 2.494, 10.49], [9.619, 6.216, 7.726], [8.195, 3.984, 6.684], [4.318, 6.209, 10.593], [8.882, 0.385, 5.112], [7.023, 5.058, 6.328], [10.208, 4.097, 10.022], [2.601, 3.229, 5.847], [2.467, 0.745, 12.335], [8.027, 2.554, 10.656], [2.325, 1.642, 5.948], [8.795, 7.009, 15.207], [7.65, 1.052, 5.958], [2.059, 9.453, 13.975], [9.894, 7.629, 8.463], [5.897, 8.28, 12.669], [5.708, 5.776, 6.916], [1.197, 8.036, 6.187], [9.618, 6.187, 12.461], [0.794, 8.129, 7.784], [0.125, 5.529, 6.633], [5.848, 8.275, 10.012], [8.999, 10.402, 8.212], [2.305, 1.253, 7.551], [10.262, 1.969, 14.702], [0.942, 1.291, 5.205], [7.701, 0.554, 7.51], [5.988, 5.991, 8.503], [3.509, 1.893, 8.458], [7.035, 10.395, 11.184], [8.043, 7.935, 11.364], [3.14, 6.046, 11.664], [0.524, 9.231, 5.334], [6.678, 8.773, 11.317], [3.029, 0.244, 13.782], [0.425, 3.549, 12.512], [8.339, 3.732, 8.281], [9.394, 8.3, 15.973], [3.242, 3.494, 8.467], [4.696, 9.592, 7.024], [5.389, 7.23, 6.254], [7.774, 2.646, 5.905], [4.857, 0.524, 6.323], [4.173, 8.086, 6.931], [8.068, 5.34, 10.49], [3.883, 7.493, 8.425], [3.593, 0.827, 5.339], [8.612, 3.919, 9.868], [4.643, 0.1, 13.712], [8.946, 6.618, 11.092], [1.544, 5.079, 7.293], [6.196, 0.616, 5.424], [9.249, 0.754, 12.24], [1.928, 5.169, 11.089], [10.025, 7.215, 10.017], [0.556, 6.672, 5.566], [9.196, 0.423, 9.706], [2.645, 7.461, 12.312], [10.387, 0.167, 5.692], [2.803, 8.039, 6.071], [2.924, 4.26, 7.062], [8.282, 0.949, 10.914], [10.269, 0.291, 7.302], [5.874, 2.949, 20.379], [9.262, 1.184, 20.879], [6.919, 4.682, 21.89], [3.274, 2.99, 17.238], [2.644, 6.429, 22.866], [5.864, 6.401, 20.475], [1.475, 4.676, 17.694], [2.478, 6.211, 19.058], [7.32, 6.523, 17.323], [3.768, 0.993, 16.939], [7.39, 0.848, 14.337], [9.34, 8.241, 20.936], [10.329, 1.18, 22.644], [8.213, 2.961, 19.229], [8.193, 8.63, 17.077], [6.917, 1.182, 21.897], [9.115, 2.93, 22.991], [3.974, 8.18, 22.828], [7.807, 6.434, 21.271], [5.415, 2.91, 13.809], [10.55, 7.946, 17.013], [2.644, 9.926, 22.87], [4.868, 8.106, 20.953], [7.807, 2.931, 21.272], [2.45, 3.126, 19.114], [9.113, 6.424, 22.987], [8.276, 6.808, 19.195], [3.884, 4.671, 19.254], [5.927, 7.168, 15.82], [3.242, 6.278, 17.121], [10.331, 4.68, 22.631], [2.864, 1.064, 18.88], [6.676, 2.622, 17.805], [3.97, 1.178, 22.817], [0.892, 2.922, 21.928], [2.843, 9.566, 17.213], [7.807, 9.932, 21.275], [9.27, 4.686, 20.836], [3.414, 6.473, 21.024], [9.112, 9.926, 22.997], [0.892, 6.428, 21.931], [0.891, 9.926, 21.939], [6.916, 8.182, 21.898], [1.604, 4.675, 23.704], [4.904, 4.695, 21.009], [4.92, 1.182, 20.944], [6.602, 9.908, 18.088], [10.166, 4.287, 18.921], [5.33, 6.897, 13.926], [2.857, 1.15, 15.132], [10.329, 8.18, 22.64], [9.734, 8.343, 18.857], [3.972, 4.682, 22.816], [1.135, 7.794, 19.394], [10.805, 10.181, 18.71], [3.405, 9.925, 20.948], [5.454, 1.186, 18.577], [3.471, 3.059, 12.162], [4.289, 8.019, 16.92], [5.883, 9.873, 20.258], [1.604, 1.18, 23.713], [9.555, 1.26, 18.731], [1.328, 4.813, 20.028], [6.013, 7.911, 18.178], [9.966, 2.762, 17.328], [2.643, 2.927, 22.864], [1.603, 8.174, 23.711], [8.321, 9.895, 19.322], [2.245, 9.604, 19.116], [3.714, 8.067, 19.077], [0.534, 2.488, 19.409], [3.431, 2.779, 20.973], [4.009, 5.482, 12.966], [9.008, 5.187, 17.398], [6.749, 5.384, 14.012], [5.505, 2.014, 16.116], [5.682, 1.245, 14.47], [9.632, 9.532, 14.938], [6.175, 4.088, 15.16], [10.097, 4.612, 14.868], [0.674, 3.405, 14.162], [2.847, 4.57, 16.405], [3.752, 3.837, 13.679], [4.399, 4.726, 15.345], [7.845, 1.003, 17.462], [5.25, 9.928, 16.593], [9.167, 0.642, 14.084], [6.326, 4.688, 17.225], [9.294, 3.893, 16.224], [3.623, 7.65, 14.789], [2.25, 3.902, 14.737], [0.999, 7.036, 14.362], [7.739, 3.205, 15.827], [9.983, 6.215, 14.122]]}, "run_times": ["melt and quench of 2 cells with the learned potential PET-MAD, 64 runs (166 atoms): 2,433 to 7,485 s each on 4 vCPUs (AMD EPYC, Intel Xeon).", "r²SCAN relaxation, 128 runs (166 atoms): 93 to 1,123 s each on 16 vCPUs (AMD EPYC, Intel Xeon).", "HSE06 single point, 4 runs (166 atoms): 483 to 681 s each on 16 vCPUs (AMD EPYC)."]}